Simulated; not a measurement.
{"formula": "C11H6O3", "space_group": "C2/c", "property": "Bader charges", "method": {"name": "r²SCAN+rVV10, with Bader's analysis of the density", "program": "our DFT code", "known_error": "In our tests on over 100 crystals, our DFT code's and VASP's mean charges of an element differed by 0.01 e in the median, and by about 0.3 e at most, in perchlorates, where our DFT code's match a calculation with all the electrons."}, "notes": ["Sites are numbered by element in the order of the structure's list, and are given only where an element's atoms differ by 0.05 e or more.", "A Bader charge is not an oxidation state: in a salt it's usually smaller, and in an alloy it also counts how the atoms share the space.", "Our own script averages the atoms' charges, and gives any maximum of the density on a bond between two like atoms of a non-metal or metalloid to those atoms.", "The remaining notes are on the crystal's structure and ground state.", "In a crystal of molecules, the gap in r²SCAN+rVV10 was typically 35 to 45% narrower than by G₀W₀ in our tests."], "values": {"mean_charges_e": {"C": 0.27, "H": 0.1, "O": -1.18}, "charges_of_unlike_sites_e": {"C1": 0.08, "C2": 0.01, "C3": 0.49, "C4": 0.4, "C5": 0.48, "C6": -0.03, "C7": 0.05, "C8": 0.01, "C9": -0.02, "C10": -0.01, "C11": 1.5, "H1": 0.14, "H2": 0.08, "H3": 0.06, "H4": 0.17, "H5": 0.07, "H6": 0.07, "O1": -1.15, "O2": -1.15, "O3": -1.24}, "mean_basin_volumes_Å3": {"C": 9.7, "H": 6.5, "O": 16.4}}, "structure": {"cell": {"a": 11.031, "b": 8.026, "c": 18.704, "beta": 105.98}, "sites": [["C", "8f", 0.0337, 0.1421, 0.1158], ["C", "8f", 0.0377, 0.3322, 0.8706], ["C", "8f", 0.0607, 0.2314, 0.0576], ["C", "8f", 0.0627, 0.3178, 0.9468], ["C", "8f", 0.1018, 0.1877, 0.1848], ["C", "8f", 0.1067, 0.4533, 0.8453], ["C", "8f", 0.1486, 0.3581, 0.0693], ["C", "8f", 0.1512, 0.4166, 0.9974], ["C", "8f", 0.1945, 0.445, 0.3943], ["C", "8f", 0.2181, 0.4622, 0.4708], ["C", "8f", 0.2172, 0.4046, 0.1423], ["H", "8f", 0.0365, 0.0453, 0.3916], ["H", "8f", 0.031, 0.2536, 0.6671], ["H", "8f", 0.0934, 0.469, 0.7861], ["H", "8f", 0.0974, 0.128, 0.2359], ["H", "8f", 0.2136, 0.1155, 0.4911], ["H", "8f", 0.2443, 0.3508, 0.3719], ["O", "8f", 0.0069, 0.205, 0.9841], ["O", "8f", 0.1886, 0.3108, 0.1986], ["O", "8f", 0.2036, 0.0132, 0.3389]], "relaxed_in": "r²SCAN+rVV10", "starting_structure": "a measured one from the Crystallography Open Database"}, "ground_state": {"method": "r²SCAN+rVV10", "program": "our DFT code", "energy_above_hull_meV_per_atom": 274, "magnetic_order": "none"}, "run_times": {"this_property": ["Our DFT code, r²SCAN+rVV10 single point with Bader charges (80 atoms, 64 k-points): 55 s on 16 vCPUs (Intel Xeon)."]}}